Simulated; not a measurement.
{"formula": "MgPd6Te", "space_group": "P4/mmm", "property": "plasma frequency and Fermi velocity", "method": {"name": "r²SCAN", "program": "The DFT code and BoltzTraP2 26.3.1", "known_error": "In our tests on 28 metals, its plasma frequencies missed the measured ones by 13% in the median and were mostly too high, most of all in the magnets Fe and FeSn, at 1.7 and 2.6 times the measured."}, "notes": ["BoltzTraP2 interpolated the bands from 1024 irreducible k-points. The sums over the Fermi surface are at 300 K, without spin–orbit coupling. The plasma frequency is Drude's, unscreened. All electrons are taken to have one mean free path λ, which isn't calculated. Correlations that make electrons heavier are left out."], "structure": {"cell": {"a": 5.62, "c": 4.01}, "sites": [["Mg", "1a", 0, 0, 0], ["Pd", "2f", 0, 0.5, 0], ["Pd", "4k", 0.2457, 0.2457, 0.5], ["Te", "1c", 0.5, 0.5, 0]], "relaxed_in": "r²SCAN", "starting_structure": "a calculated one from the Alexandria database"}, "values": {"plasma_frequency_eV": 2.93, "rms_fermi_velocity_1e5_m_per_s": 3.12, "resistivity_times_mean_free_path_1e-16_ohm_m2": 22.3, "lowest_plasma_frequency_eV": 2.49, "highest_plasma_frequency_eV": 3.13, "resistivity_times_mean_free_path_along_best_axis_1e-16_ohm_m2": 18.3, "resistivity_times_mean_free_path_along_worst_axis_1e-16_ohm_m2": 39.3}, "ground_state": {"method": "r²SCAN", "program": "dft", "energy_above_hull_meV_per_atom": 61, "magnetic_order": "none"}, "notes_on_the_results": {"notes": ["The plasma frequency is 3.13 eV in the ab plane and 2.49 along c, with a root mean square of 2.93. On their own k-mesh, these sums have 0.53 states per eV and atom at the Fermi level.", "The resistivity times λ is 18.3 × 10⁻¹⁶ Ω m² in the ab plane and 39.3 along c, with a harmonic mean of 22.3."]}, "run_times": {"this_property": ["r²SCAN single point with band energies, 2 runs (8 atoms, 350 k-points): 15 s (bands at 70 k-points) and 17 s (bands at 164 k-points) on 4 vCPUs (AMD EPYC).", "r²SCAN single point with band energies, 5 runs (8 atoms, 350 k-points): from 9 s (bands at 392 k-points) to 16 s (bands at 1,024 k-points) on 16 vCPUs (AMD EPYC), summing to 62 s.", "BoltzTraP2, band interpolation and Boltzmann transport, 4 runs (8 atoms, 5 bands): from 3 s (70 irreducible k-points) to 10 s (1,024 irreducible k-points) on 4 vCPUs (AMD EPYC), summing to 20 s.", "Together these used 20 vCPU-minutes."]}}